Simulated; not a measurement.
{"formula": "CaIrGaAl", "space_group": "Cmc2_1", "property": "Mössbauer parameters", "of": {"nucleus": "193Ir"}, "method": {"name": "r²SCAN", "program": "dft", "known_error": "These runs use's own PAW data, which differ from the ground state's."}, "notes": ["Spin–orbit coupling is left out, which can move the gradients at and beside Ir. In our tests it moved some heavy elements' by next to nothing, and Bi's in Bi₂Se₃ by over half."], "values": {"sites": {"Ir": {"isomer_shift_mm_per_s": 1.1, "quadrupole_splitting_mm_per_s": 2.28, "Vzz_1e21_V_per_m2": 14.7, "asymmetry": 0.12, "Vzz_axis": "at 77° to its shortest bond (to Al)"}}}, "structure": {"cell": {"a": 4.149, "b": 10.595, "c": 7.177}, "sites": [["Ca", "4a", 0, 0.0581, 0], ["Ir", "4a", 0, 0.2158, 0.4958], ["Ga", "4a", 0, 0.3386, 0.1923], ["Al", "4a", 0, 0.3259, 0.8076]], "relaxed_in": "r²SCAN", "starting_structure": "a calculated one from the Open Quantum Materials Database"}, "ground_state": {"method": "r²SCAN", "program": "dft", "energy_above_hull_meV_per_atom": 71, "magnetic_order": "none"}, "notes_on_the_results": {"notes": ["The parameters are for atoms at rest. Velocities are for the γ ray of 73 keV. The splitting has the sign of eQVzz, for the ground level's tabulated quadrupole moment Q of +751 mb (Stone, IAEA, INDC(NDS)-0833, 2021).", "By Löwdin's projections in the DFT code, Ir's d orbitals hold 8.24 electrons, and dxy + dx²−y² − (dxz + dyz)/2 − dz² is −0.10, with z along the axis of Vzz. These counts move charge from anions to cations, so they compare only between sites with like neighbours, and to about 0.03 electron. A positive imbalance makes Vzz more positive, but uneven p orbitals, which aren't counted, often outweigh it.", "The isomer shift is against Ir metal, from the density at the nucleus by a straight line that is fitted to the measured shifts of 7 sites. So few sites make the known error itself unsure, and five of them are complex ions, which we calculated in salts of our own choice."]}, "run_times": {"this_property": ["r²SCAN single point with electric field gradients (8 atoms, 2,700 k-points): 2.0 min on 4 vCPUs (Intel Xeon).", "r²SCAN single point with electric field gradients on a coarser k-mesh as a check (8 atoms, 1,344 k-points): 40 s on 4 vCPUs (Intel Xeon).", "r²SCAN single point (8 atoms, 576 k-points): 30 s on 4 vCPUs (AMD EPYC).", "Together these used 13 vCPU-minutes."]}}